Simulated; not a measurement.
{"formula": "Hf2RhAs", "space_group": "P2_1/m", "property": "electric field gradients and quadrupole couplings", "method": {"name": "r²SCAN", "program": "dft", "known_error": "In our tests on 74 crystals, 83 quadrupole couplings of various elements lay typically 10% from the measured ones, and within 25% four times in five, though small ones can be far off."}, "notes": ["The gradients are for atoms at rest. Vzz is the tensor's principal value of largest size. A coupling is the size of eQVzz/h, for the isotope's tabulated quadrupole moment Q (Stone, IAEA, INDC(NDS)-0833, 2021). A site's number counts its element's sites in the structure's order.", "Spin–orbit coupling is left out, which can move the gradients at and beside Hf. In our tests it moved some heavy elements' by next to nothing, and Bi's in Bi₂Se₃ by over half."], "caution": "Some of these results are doubtful; see the notes after them.", "values": {"sites": {"Hf1": {"Vzz_1e21_V_per_m2": 6.75, "asymmetry": 0.6, "isotope": "177Hf", "quadrupole_coupling_size_MHz": 550, "highest_NQR_line_MHz": 113}, "Hf2": {"Vzz_1e21_V_per_m2": -9.48, "asymmetry": 0.53, "isotope": "177Hf", "quadrupole_coupling_size_MHz": 773, "highest_NQR_line_MHz": 161}, "Rh": {"Vzz_1e21_V_per_m2": 7.23, "asymmetry": 0.69}, "As": {"Vzz_1e21_V_per_m2": 2.33, "asymmetry": 0.33, "Vzz_axis": "at 51° to its shortest bond (to Rh)", "isotope": "75As", "quadrupole_coupling_size_MHz": 17.5, "highest_NQR_line_MHz": 8.93}}}, "structure": {"cell": {"a": 5.378, "b": 3.804, "c": 7.645, "beta": 109.76}, "sites": [["Hf", "2e", 0.1952, 0.25, 0.4173], ["Hf", "2e", 0.7331, 0.25, 0.9363], ["Rh", "2e", 0.13, 0.25, 0.7961], ["As", "2e", 0.6152, 0.25, 0.2994]], "relaxed_in": "r²SCAN", "starting_structure": "a calculated one from the Alexandria database"}, "ground_state": {"method": "r²SCAN", "program": "dft", "energy_above_hull_meV_per_atom": 93, "magnetic_order": "none"}, "notes_on_the_results": {"notes": ["By Löwdin's projections, As's p orbital along the axis of Vzz holds 1.28 electrons, and the two across it 1.30 each on average. These counts move charge from anions to cations, so they compare only between sites with like neighbours, and to about 0.03 electron. In our tests an imbalance of under 0.2 electron followed the gradient poorly.", "At Hf1, Hf2 and Rh, a coarser mesh of k-points may change the gradient by up to a quarter, or by 0.04 × 10²¹ V/m² where it is small."]}, "run_times": {"this_property": ["r²SCAN single point with electric field gradients, 2 runs (8 atoms): 22 s (1,296 k-points) and 51 s (2,736 k-points) on 16 vCPUs (AMD EPYC).", "r²SCAN single point (8 atoms, 630 k-points): 16 s on 16 vCPUs (AMD EPYC).", "Together these used 24 vCPU-minutes."]}}